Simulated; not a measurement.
{"formula": "Mg2HgS3", "space_group": "Fdd2", "property": "vacancy", "of": {"defect": "Hg vacancy", "charge": 0}, "method": {"name": "r²SCAN supercell, relaxed in a fixed cell", "program": "dft", "known_error": "In 25 pure metals the vacancy's energy was 0.3 eV from the measured one on average and up to 1.1 eV off, and five vacancies other than O's in compounds with a gap were 0.2 to 1.1 eV too low; no alloy or metallic compound was checked, and of magnetic compounds only two oxides, whose O vacancies were 0.3 and 0.9 eV too high."}, "notes": ["It is in a supercell of 72 atoms that repeats every 11.5 Å.", "In the compound the chemical potential of Hg is at most its element's, and wherever it is lower, the vacancy costs less by as much.", "Only the neutral defect was calculated, though in a crystal with a gap a charged one may cost less.", "The values leave out spin–orbit coupling.", "The remaining notes are on the crystal's structure and ground state.", "The gap in r²SCAN is typically 20 to 30% too narrow, by our tests."], "caution": "Some of these results are doubtful; see the notes after them.", "structure": {"cell": {"a": 8.116, "b": 24.353, "c": 11.504}, "sites": [["Mg", "8a", 0, 0, 0], ["Mg", "8a", 0, 0, 0.4986], ["Mg", "16b", 0.0015, 0.1657, 0.4978], ["Hg", "16b", 0.0004, 0.3312, 0.4989], ["S", "16b", 0, 0.2455, 0.3684], ["S", "16b", 0.0102, 0.0811, 0.875], ["S", "16b", 0.0092, 0.4173, 0.8775]], "relaxed_in": "r²SCAN", "starting_structure": "a calculated one from the Alexandria database"}, "values": {"formation_energy_with_its_atom_put_in_its_element_eV": 3.2, "element_as": "solid Hg (space group R-3m)", "change_of_net_moment_muB": 0.0}, "ground_state": {"method": "r²SCAN", "program": "dft", "energy_above_hull_meV_per_atom": 34, "magnetic_order": "none"}, "notes_on_the_results": {"notes": ["With no atom moved, it would take 4.06 eV in a run without spin, and perhaps far less with spin.", "Relaxing moves the nearest atoms: 4 S by 0.04 to 0.67 Å inwards. That counts only the distance from the site, and the whole move is up to 1.09 Å. The only distance that shortens by 0.4 Å or more, to under 3.6 Å, is S–S, from 4.12 to 2.11 Å.", "The crystal's gap in r²SCAN is 2.20 eV, and the vacancy leaves 2.0 electrons in it, about 0.4 eV above the valence band. Further filled levels lie up to about 0.3 eV above the valence band.", "A learned potential (PET-OMat) gave DFT its first guess. It also pushed the atoms around this vacancy to look for other minima, and the lowest that it reached in that way led DFT to the form that counts. Such a search can miss a still lower one. Four further starting structures for DFT had a new bond between two of the vacancy's anions. Those gave no clearly lower form. Also relaxed: the same site from a starting structure with bonded anions, 0.12 eV higher (its largest move is S's 1.14 Å, its shortest new contact is S–S at 2.13 Å and its highest filled level lies about 0.4 eV above the valence band); the same site from a starting structure with bonded anions, 0.42 eV higher (its largest move is S's 1.20 Å, its shortest new contact is S–S at 2.12 Å and its highest filled level lies about 0.4 eV above the valence band); the same site from a starting structure with bonded anions, 0.49 eV higher (its largest move is S's 1.21 Å, its shortest new contact is S–S at 2.12 Å and its highest filled level lies about 0.3 eV above the valence band); the same site from its first guess, 0.55 eV higher."]}, "run_times": {"this_property": ["The learned potential PET-OMat, relaxations of a supercell with a vacancy (71 atoms, 1 defect position): 69 s on 16 vCPUs (AMD EPYC).", "r²SCAN relaxation in a fixed cell, 8 runs (4 k-points): from 28 s (71 atoms, 5 steps) to 54 s (71 atoms, spin-polarised, 4 steps) on 16 vCPUs (AMD EPYC), summing to 4.8 min.", "r²SCAN single point, 18 runs: from 13 s (24 atoms, 81 k-points) to 83 s (71 atoms, 3×3×3 k-mesh) on 16 vCPUs (AMD EPYC), summing to 9.9 min.", "r²SCAN single point (24 atoms, 12 k-points): 12 s on 4 vCPUs (AMD EPYC).", "Together these used 4.2 vCPU-hours.", "Its runs, timed or not, include those on the perfect crystal, but not any shared ones behind its element's energy."]}}